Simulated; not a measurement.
{"molecule": "InHBr2", "what": "The cross section and rate for the ionisation of dibromohydridoindium by electrons, with its polarisability, in the gas", "formula": "HBr2In", "about": "Each species is calculated as one molecule in vacuum, in its lowest form found. Molecules are chosen to fill series, and some have never been made.", "series": ["The ions of MHBr2, in the gas", "The ions of InBr2X, in the gas", "The ions of InHX2, in the gas", "The ions of InH₃₋ₙBrₙ, in the gas", "The ions of InHBrₙ, in the gas"], "method": {"structure": "The lowest form found of the neutral, a singlet, from starts that the learned potential OrbMol-v2 proposed. It was relaxed in ωB97X-D3(BJ), in PySCF.", "cross_section": "The binary-encounter-Bethe (BEB) model of Kim and Rudd (Phys. Rev. A 50, 3954), a formula with no fitted constant, on the binding and kinetic energies of Hartree–Fock orbitals from PySCF 2.15.1. Those are in def2-TZVP. The level with the largest share (94%) of the orbital that ωB97X-D3(BJ)'s ion lacks is moved to ωB97M-V's vertical ionisation energy, as is any that lies above that, and the others keep Hartree–Fock's energies, which are often too deep. The rates depend strongly on those levels, so they're rougher than the peak. It's the total over all the ions that a collision gives, but leaves out excitation followed by autoionisation. Orbitals of like energies are listed together. Atoms beyond Ne have that basis uncontracted, and SBKJC core potentials, after Huo and Kim (Chem. Phys. Lett. 319, 576). Ionisation from those cores is left out.", "on_G₀W₀'s_levels": "The same sum, on ωB97X-D3(BJ)'s orbitals in that basis, with their binding energies from PySCF's G₀W₀ (density-fitted, by analytic continuation), and with no level moved. Each estimates a band of the photoelectron spectrum, without spin–orbit coupling, though beyond about 20 eV a real band often breaks up into satellites. Levels that DFT puts deeper than 40 eV only keep DFT's energies, and are marked so. A level's make-up is Löwdin's, in the free atoms' orbitals.", "dipole_and_polarisability": "ωB97M-V without its VV10 term, in PySCF, with all electrons in x2c-TZVPPall and diffuse functions. The polarisability is the electronic part alone, from the dipole in small static fields."}, "checks_against_measurements": ["On 13 measured peak cross sections of main-group molecules (etchants, CO2 and halides of Si, Ga, Ge and Sn), BEB on Hartree–Fock's levels is off by a mean of 1.54 Å² (20.6%), and it misses the limits that were set beforehand (20% in values, 50% in their differences, and 85% of those with the right sign). Its mean signed error is -9.8%, and its largest is 3.71 Å². Its differences between related molecules are 38% off, and 10 of the 11 that are clearly not zero have the right sign. On those 13, BEB on G₀W₀'s levels is off by 22.7%, and misses the limits too. On 7 more (alcohols, oxides of nitrogen and C2H2), which are too few to judge, the two are off by 12.5% and 20.6%, or 16.1% and 19.5% with a rough value for SiMe4.", "The rates, and the cross sections away from the peak, aren't checked.", "On 240 measured photoelectron bands up to 20 eV, of 50 small closed-shell molecules with no metal (matched in order), G₀W₀ is off by a mean of 0.24 eV (1.6%) and at most 1.0 eV, which passes the limit of 3% that was set beforehand. On 58 measured first bands of closed shells, many with heavy atoms, G₀W₀ is off by a mean of 0.15 eV (1.3%) and at most 0.5 eV, which passes the limit of 3% that was set beforehand. Radicals' aren't checked.", "On 16 measured polarisabilities (of hydrides, halides, three metallocenes and OsO4), ωB97M-V is off by a mean of 0.31 Å³ (3.6%), which passes the limit of 6% that was set beforehand, as do its trends. It had no case like this one, so this counts as unchecked."], "vertical_ionisation_energy_eV": {"ωB97M-V": 10.48, "PBE0-D3(BJ)": 10.18, "r²SCAN-D4": 10.06, "B2GP-PLYP-D3(BJ)": 10.47, "CCSD(T)": 10.53}, "Hartree–Fock_orbitals_[binding_eV,kinetic_eV,electrons]": [[11.2, 19.9, 4, "moved to the ionisation energy"], [11.3, 18.3, 2], [11.8, 16.9, 2], [12.4, 20.2, 2], [12.8, 17.4, 2], [15.6, 17.5, 2], [27.1, 34.0, 2], [27.6, 28.2, 2], [29.6, 121.9, 6], [30.0, 104.6, 4], [99.1, 89.6, 6], [146.3, 59.7, 2]], "BEB_cross_section_Å²": {"12 eV": 0.58, "15 eV": 2.69, "20 eV": 5.85, "30 eV": 9.35, "50 eV": 11.9, "70 eV": 12.2, "100 eV": 11.5, "200 eV": 8.89, "500 eV": 5.19, "1000 eV": 3.15}, "its_peak": {"eV": 64, "Å²": 12.2}, "BEB_rate_coefficient_for_Maxwellian_electrons_m³_per_s": {"kT = 2 eV": {"value": 3.8e-16, "with_the_methods'_highest_and_lowest_ionisation_energies": [3.7e-16, 4.5e-16]}, "kT = 3 eV": {"value": 3.2e-15, "with_the_methods'_highest_and_lowest_ionisation_energies": [3.2e-15, 3.6e-15]}, "kT = 5 eV": {"value": 2e-14, "with_the_methods'_highest_and_lowest_ionisation_energies": [2e-14, 2.2e-14]}, "kT = 10 eV": {"value": 9.7e-14, "with_the_methods'_highest_and_lowest_ionisation_energies": [9.7e-14, 1e-13]}}, "on_G₀W₀'s_levels": {"G₀W₀_levels_[binding_eV,kinetic_eV,electrons,make-up]": [[10.7, 19.9, 6, "95% Br 4p"], [11.2, 17.2, 2, "90% Br 4p"], [11.8, 20.8, 2, "88% Br 4p"], [12.2, 17.9, 2, "52% Br 4p, 25% H 1s"], [15.0, 18.5, 2, "41% In 5s, 30% Br 4p"], [23.7, 52.6, 4, "59% Br 4s, 32% In 4d"], [25.9, 120.1, 6, "99% In 4d"], [26.0, 82.0, 4, "67% In 4d, 29% Br 4s"], [86.7, 89.9, 6, "100% In 4p", "DFT's"], [129.8, 60.5, 2, "99% In 4s", "DFT's"]], "BEB_cross_section_Å²": {"12 eV": 0.677, "15 eV": 2.98, "20 eV": 6.28, "30 eV": 10.1, "50 eV": 12.7, "70 eV": 13.0, "100 eV": 12.3, "200 eV": 9.51, "500 eV": 5.56, "1000 eV": 3.38}, "its_peak": {"eV": 64, "Å²": 13.0}, "BEB_rate_coefficient_for_Maxwellian_electrons_m³_per_s": {"kT = 2 eV": 4.2e-16, "kT = 3 eV": 3.5e-15, "kT = 5 eV": 2.2e-14, "kT = 10 eV": 1e-13}, "agreement": "Its first level, at 10.63 eV, is within 1% of ωB97M-V's vertical ionisation energy without its spin–orbit shift. Its peak is 7% above that on Hartree–Fock's levels, and its rate at kT = 3 eV is 10% above theirs."}, "in_ωB97M-V": {"dipole_moment_D": 2.13, "mean_polarisability_Å³": 12.0}, "atoms_in_ωB97X-D3(BJ)_Å": "In 0.000 0.000 0.000; H 0.455 -1.033 -1.261; Br -0.078 2.424 -0.210; Br -0.641 -0.779 2.216", "run_times": ["ωB97X-D3(BJ) relaxations of a neutral species, with its vibrations, and its single points in four functionals and with spin–orbit coupling, and its ions at that structure, its Hartree–Fock orbitals and its dipole in small fields, in PySCF (4 atoms): 322 s on 4 vCPUs (Intel Xeon).", "ωB97X-D3(BJ) single points of a neutral and its cation, with the neutral's Hartree–Fock orbitals and G0W0 levels, in PySCF (4 atoms): 71 s on 4 vCPUs (AMD EPYC)."]}